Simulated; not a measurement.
{"subject": "Diffusion of F as an interstitial along the coincidence interface of Si-terminated CoSi2(111) with Si-terminated 3C-SiC(111)", "series": ["Interstitials diffusing along the coincidence interface of Si-terminated CoSi2(111) with Si-terminated 3C-SiC(111), in which the moving element changes", "Diffusion of F as an interstitial along interfaces of CoSi2 (fluorite), in which the liner or cap changes"], "method": "Plane-wave PAW r²SCAN, at a cutoff of 570 eV, with no spin–orbit coupling, zero-point energy, tunnelling or entropy. The periodic cell has 212 sites and one defect, 11.3 Å from its images. Its size is fixed, as are the atoms at its second interface, 12.5 Å away through the CoSi2 and 10.1 Å on the other side. The perfect crystal's cell has 96 sites, and meshes that are about as dense. The perfect crystal's lowest form was also relaxed in r²SCAN in a cell of 324 sites. That changes its lowest energy by -0.10 eV in r²SCAN, and the segregation energies count from there. PBEsol and RPBE take r²SCAN's change. The perfect crystal's barriers are still the smaller cell's. A learned potential proposed the defect's forms and the hops between them, some of several atoms at once, from 4.5 Å into the CoSi2, where heights are negative, to 1.0 Å beyond the interface. The guest wasn't tried on the sites of the SiC or inside that, where it may lie lower. An optimiser of ours then relaxed on r²SCAN's forces the forms that might be lowest, and the forms and saddles of the lowest routes, aiming at 0.03 eV/Å, on 4 k-points and with a Gaussian smearing of 0.25 eV. Those runs had no spin. Hops in which atoms pass from site to site in a ring round the cell, or that take an antisite about half its width from the rest of the defect, were left out. Each relaxed hop was traced from end to end, in steps that move no atom by more than about 1 Å, so a short one may have no points but its ends and its top. No frequencies were calculated. Each energy is a single point on 25 k-points, with a search for lower electronic states, extrapolated from a smearing of 0.15 eV. There the program solves a few k-points and interpolates to the rest, and the search's trials take a coarser mesh. The other methods are such single points on r²SCAN's deciding structures, on 25 k-points, scaled to their own volume of CoSi2: PBEsol (510 eV, lengths × 0.9993) and RPBE (510 eV, lengths × 1.0144). Lengths, charges and moments are r²SCAN's. A route is a chain of hops that carries F on without end, at least partly along the named direction, and its migration barrier is its highest point over that defect's lowest form. Each migration barrier counts from the lowest state in its own cell, so where the interface binds the mover it can have a higher one than the crystal and still carry more.", "known_errors": "In random cases without a gap, a second search, twice as hard and on another potential, changed the easiest direction's value by 0.03 eV on average (2% of the mean value), and by over 0.1 eV in 4 of 32, and the other direction's by 0.02 eV on average (1% of the mean value), and by over 0.1 eV in 3 of 32. In tests, mostly of metals' grain boundaries, a new search in a cell of about twice the area changed the easiest direction's value by 0.15 eV on average (8% of the mean value), and by over 0.1 eV in 7 of 12, and the other direction's by 0.13 eV on average (6% of the mean value), and by over 0.1 eV in 3 of 11. One ordered boundary or interface at 0 K isn't a real one, which is more disordered and has many routes. ", "lab_check": "This sort missed its lab check, of activation energies along wires' interfaces. Differences between liners or caps were off by 0.39 eV, or 128% of their measured size. Real liners and caps are often amorphous, and ours are crystals.", "clean_interface": {"method": "r²SCAN", "surface_cells_of_wire_and_partner": [9, 13], "angle_between_their_shortest_lattice_vectors_deg": 13.9, "wire_strain_percent": 0, "partner_principal_strains_percent": [1.5, 1.5], "wire_thickness_A": 12.5, "partner_thickness_A": 10.2, "wire_atoms_in_a_full_layer": 27, "wire_atoms_added_at_the_interface": 0, "wires_outer_layers": [{"atoms": 27, "spacing_from_the_partners_first_layer_A": 2.81}], "pairs_across_the_interface": {"Co-C": {"shortest_A": 3.48}, "Co-Si": {"shortest_A": 2.53, "within_2.84_A": {"pairs_per_nm2": 5.4, "mean_A": 2.58}}, "Si-C": {"shortest_A": 2.94}, "Si-Si": {"shortest_A": 2.36, "within_2.66_A": {"pairs_per_nm2": 8.2, "mean_A": 2.46}}}, "a_layer_of_the_wire": "It has 3 planes, over which its values are means. The outermost plane is 2.18 Å from the partner's first layer.", "work_of_separation_J_m2": 2.98, "work_of_parting_one_layer_within_the_wire_J_m2": 3.09, "found_by": "learned potentials' searches over translations and the number of the wire's formula units, with the lowest forms relaxed in r²SCAN. The orientation and termination were chosen, and the interface was kept sharp."}, "doubts": ["Some of these results are doubtful; see the notes after them."], "in_the_perfect_crystal": [{"defect": "F as an interstitial", "searched": {"PET-MAD": {"starts": 27, "forms": 3, "paths": 67}, "r²SCAN": {"forms": 2, "paths": 3, "further_tops_looked_at": 2}}, "forms": [{"form": "A", "F": {"neighbours_A": {"Si": [1.85, 1.86]}, "next_atom_beyond_those_A": 2.7, "Voronoi_volume_A3": 13.8, "Bader_charge_e": -0.99}, "atoms_between_sites": ["Co", "F"], "host_atoms_well_off_their_sites": 1, "over_the_lowest_form_eV": {"r²SCAN": 0.0}}, {"form": "B", "F": {"neighbours_A": {"Si": [1.79, 1.79], "Co": [1.9]}, "next_atom_beyond_those_A": 2.47, "Voronoi_volume_A3": 11.8, "Bader_charge_e": -0.97}, "over_the_lowest_form_eV": {"r²SCAN": 1.11}}], "main_hops": [{"hop": 1, "between_forms": ["B", "B"], "atoms_that_move_A": [["Si", 0.86], ["Si", 0.86]], "Si_at_the_top": {"neighbours_A": {"F": [1.77], "Co": [2.14, 2.14, 2.35], "Si": [2.38, 2.48, 2.48]}, "next_atom_beyond_those_A": 3.07, "Voronoi_volume_A3": 11.4, "Bader_charge_e": 0.92}, "top_over_its_two_ends_eV": {"r²SCAN": [0.15, 0.15]}, "top_over_the_lowest_form_eV": {"r²SCAN": 1.26}}, {"hop": 2, "between_forms": ["B", "B"], "atoms_that_move_A": [["F", 1.57]], "F_at_the_top": {"neighbours_A": {"Si": [1.69], "Co": [1.91]}, "next_atom_beyond_those_A": 2.25, "Voronoi_volume_A3": 11.1, "Bader_charge_e": -0.92}, "top_over_its_two_ends_eV": {"r²SCAN": [0.46, 0.46]}, "top_over_the_lowest_form_eV": {"r²SCAN": 1.57}}], "lowest_route_in_any_direction": {"hops_in_a_repeat": 5, "repeat_A": 3.76, "highest_hop": 2, "migration_barrier_eV": {"r²SCAN": 1.57, "PBEsol": 1.47, "RPBE": 1.36}}}], "at_the_interface": [{"defect": "F as an interstitial", "searched": {"PET-MAD": {"starts": 148, "forms": 54, "paths": 324}, "r²SCAN": {"forms": 10, "paths": 16, "further_tops_looked_at": 65}}, "forms": [{"form": "A", "F": {"height_A": -0.24, "neighbours_A": {"Si": [1.62]}, "next_atom_beyond_those_A": 2.1, "Voronoi_volume_A3": 14.7}, "atoms_between_sites": ["F", "Si", "Si"], "host_atoms_well_off_their_sites": 2, "over_the_lowest_form_eV": {"r²SCAN": 0.0}}, {"form": "B", "F": {"height_A": -0.01, "neighbours_A": {"Si": [1.57]}, "next_atom_beyond_those_A": 2.48, "Voronoi_volume_A3": 12.1, "Bader_charge_e": -0.95}, "over_the_lowest_form_eV": {"r²SCAN": 0.11}}, {"form": "C", "F": {"height_A": -0.15, "neighbours_A": {"Si": [1.66, 1.77]}, "next_atom_beyond_those_A": 2.42, "Voronoi_volume_A3": 13.7, "Bader_charge_e": -0.98}, "over_the_lowest_form_eV": {"r²SCAN": 0.77}}, {"form": "D", "F": {"height_A": -0.12, "neighbours_A": {"Si": [1.65, 1.85]}, "next_atom_beyond_those_A": 2.46, "Voronoi_volume_A3": 13.0, "Bader_charge_e": -0.98}, "over_the_lowest_form_eV": {"r²SCAN": 0.79}}, {"form": "E", "F": {"height_A": -0.12, "neighbours_A": {"Si": [1.65, 1.86]}, "next_atom_beyond_those_A": 2.36, "Voronoi_volume_A3": 13.0, "Bader_charge_e": -0.97}, "over_the_lowest_form_eV": {"r²SCAN": 0.79}}], "main_hops": [{"hop": 1, "between_forms": ["B", "D"], "atoms_that_move_A": [["F", 3.1]], "F_at_the_top": {"height_A": -0.11, "neighbours_A": {"Si": [1.75, 2.04], "Co": [2.22]}, "next_atom_beyond_those_A": 2.41, "Voronoi_volume_A3": 11.8, "Bader_charge_e": -0.96}, "top_over_its_two_ends_eV": {"r²SCAN": [1.63, 0.95]}, "top_over_the_lowest_form_eV": {"r²SCAN": 1.74}}, {"hop": 2, "between_forms": ["C", "C"], "atoms_that_move_A": [["F", 2.65]], "F_at_the_top": {"height_A": 0.05, "neighbours_A": {"Si": [1.74]}, "next_atom_beyond_those_A": 2.33, "Voronoi_volume_A3": 11.2, "Bader_charge_e": -0.94}, "top_over_its_two_ends_eV": {"r²SCAN": [1.28, 1.28]}, "top_over_the_lowest_form_eV": {"r²SCAN": 2.05}}, {"hop": 3, "between_forms": ["C", "E"], "atoms_that_move_A": [["F", 2.83]], "F_at_the_top": {"height_A": -0.1, "neighbours_A": {"Si": [1.78, 2.19], "Co": [2.05]}, "next_atom_beyond_those_A": 2.47, "Voronoi_volume_A3": 11.2, "Bader_charge_e": -0.92}, "top_over_its_two_ends_eV": {"r²SCAN": [1.3, 1.29]}, "top_over_the_lowest_form_eV": {"r²SCAN": 2.08}}], "lowest_route_along_[-101]": {"hops_in_a_repeat": 7, "repeat_A": {"[-101]": 5.64, "[1-21]": 9.77}, "highest_hop": 3, "migration_barrier_eV": {"r²SCAN": 2.08, "PBEsol": 1.52, "RPBE": 2.0}}, "lowest_route_along_[1-21]": {"hops_in_a_repeat": 7, "repeat_A": {"[-101]": 5.64, "[1-21]": 9.77}, "highest_hop": 3, "migration_barrier_eV": {"r²SCAN": 2.08, "PBEsol": 1.52, "RPBE": 2.0}}}], "result": {"in the perfect crystal": {"migration_barrier_eV": {"r²SCAN": 1.57, "PBEsol": 1.47, "RPBE": 1.36}}, "along [-101]": {"migration_barrier_eV": {"r²SCAN": 2.08, "PBEsol": 1.52, "RPBE": 2.0}}, "along [1-21]": {"migration_barrier_eV": {"r²SCAN": 2.08, "PBEsol": 1.52, "RPBE": 2.0}}, "segregation_energy_eV_negative_if_bound": {"r²SCAN": -1.97, "PBEsol": -1.51, "RPBE": -1.97}, "easiest_top_over_the_lowest_state_in_the_perfect_crystal_eV": {"r²SCAN": 0.11, "PBEsol": 0.0, "RPBE": 0.03}, "easiest_direction_less_the_perfect_crystal_eV": {"r²SCAN": 0.5, "PBEsol": 0.05, "RPBE": 0.63}, "agreement": "In r²SCAN and RPBE the migration barrier is higher along the interface. In PBEsol the difference is within 0.05 eV of zero. They span 0.58 eV, or 92% of the largest.", "with_the_segregation_energy_counted": {"about": "That difference plus the segregation energy is the change in the activation energy of the flux that this defect carries, while it's dilute and in equilibrium with the perfect crystal. A strongly bound one soon fills its sites, and then gains less. Another defect may carry more.", "easiest_direction_less_the_perfect_crystal_eV": {"r²SCAN": -1.47, "PBEsol": -1.46, "RPBE": -1.33}, "agreement": "The methods agree on the sign. In r²SCAN, PBEsol and RPBE that flux has a lower activation energy along the interface. They span 0.14 eV, or 10% of the largest."}, "log10_rates": {"about": "The common logarithm of (kT/h) exp(−E/kT), per second, with that migration barrier as E. The prefactor is assumed, and entropies and correlation are left out, so it may be off by a few powers of ten. It's for a defect that is already there.", "at_100_C": {"easiest direction": {"r²SCAN": -15.2, "PBEsol": -7.6, "RPBE": -14.1, "spread": 7.6}, "perfect crystal": {"r²SCAN": -8.3, "PBEsol": -7.0, "RPBE": -5.5, "spread": 2.8}}, "at_400_C": {"easiest direction": {"r²SCAN": -2.4, "PBEsol": 1.8, "RPBE": -1.8, "spread": 4.2}, "perfect crystal": {"r²SCAN": 1.4, "PBEsol": 2.1, "RPBE": 3.0, "spread": 1.6}}}}, "structures": {"of": "F as an interstitial, at the interface, relaxed in r²SCAN", "cell_A": [[11.2757, 0.0, 0.0], [-5.6379, 9.765, 0.0], [0.0, 0.0, 22.6216]], "interface_at_z_A": 11.31, "symbols": "Si Si Si Si Si Si Si Si Si Co Co Co Co Co Co Co Co Co Si Si Si Si Si Si Si Si Si Si Si Si Si Si Si Si Si Si Si Si Si Si C C C C C C C C C C C C C Si Si Si Si Si Si Si Si Si Co Co Co Co Co Co Co Co Co Si Si Si Si Si Si Si Si Si Si Si Si Si Si Si Si Si Si Co Co Co Co Co Co Co Co Co Si Si Si Si Si Si Si Si Si Si Si Si Si Si Si Si Si Si Co Co Co Co Co Co Co Co Co Si Si Si Si Si Si Si Si Si Si Si Si Si Si Si Si Si Si Si Si Si Si C C C C C C C C C C C C C Si Si Si Si Si Si Si Si Si Si Si Si Si C C C C C C C C C C C C C Si Si Si Si Si Si Si Si Si Si Si Si Si C C C C C C C C C C C C C F", "lowest_form_A": [[0.0, 0.0, 22.28], [-1.45, 3.33, 22.35], [-3.43, 6.1, 22.3], [-2.02, 9.36, 22.35], [2.08, 3.74, 22.3], [0.0, 6.51, 22.53], [1.36, 9.69, 22.3], [5.64, 3.26, 22.18], [3.49, 6.84, 22.35], [3.52, 9.18, 0.22], [7.62, 2.18, 0.18], [5.58, 5.51, 0.18], [-4.07, 8.22, 0.22], [0.56, 2.13, 0.22], [-1.73, 5.23, 0.85], [-0.24, 8.65, 0.85], [3.72, 2.08, 0.18], [1.98, 5.65, 0.85], [9.61, 1.35, 1.14], [7.44, 4.28, 1.16], [5.31, 7.64, 1.14], [2.0, 0.78, 1.14], [0.26, 4.25, 1.18], [-2.08, 7.42, 1.18], [5.62, 1.18, 1.16], [3.86, 4.31, 1.16], [1.83, 7.86, 1.18], [9.04, 2.17, 20.0], [0.0, 0.0, 19.83], [0.77, 2.98, 19.95], [-3.44, 7.62, 19.95], [3.0, 0.85, 20.0], [3.9, 3.78, 19.94], [-1.33, 5.28, 19.96], [-0.4, 8.28, 19.96], [6.06, 1.49, 19.94], [6.96, 4.5, 19.94], [1.74, 5.97, 19.96], [2.68, 8.94, 19.95], [4.88, 6.74, 20.0], [-0.99, 3.49, 20.52], [1.18, 1.27, 20.56], [2.13, 4.2, 20.49], [-2.11, 8.88, 20.52], [4.35, 2.07, 20.63], [5.26, 4.96, 20.63], [0.0, 6.51, 20.6], [0.94, 9.51, 20.49], [7.31, 2.73, 20.63], [-3.06, 5.83, 20.49], [3.12, 7.15, 20.52], [9.59, 0.39, 20.56], [6.15, 8.11, 20.56], [-3.86, 8.56, 2.62], [0.15, 2.13, 2.61], [-1.95, 5.44, 2.98], [0.05, 8.68, 2.99], [3.75, 2.14, 2.6], [1.85, 5.37, 2.98], [3.71, 8.81, 2.63], [7.56, 2.16, 2.6], [5.61, 5.46, 2.6], [5.52, 7.62, 3.42], [9.48, 1.16, 3.42], [7.44, 4.33, 3.41], [-1.9, 7.62, 3.44], [1.94, 0.97, 3.38], [-0.06, 4.3, 3.43], [1.93, 7.57, 3.46], [5.67, 1.1, 3.41], [3.77, 4.3, 3.41], [0.02, 0.0, 4.28], [9.33, 3.25, 4.28], [7.42, 6.51, 4.24], [3.79, 0.0, 4.25], [1.88, 3.17, 4.2], [-0.01, 6.49, 4.3], [7.59, 0.04, 4.25], [5.62, 3.24, 4.21], [3.77, 6.47, 4.3], [-1.9, 7.52, 5.74], [1.93, 1.08, 5.68], [-0.04, 4.33, 5.74], [1.87, 7.58, 5.78], [5.64, 1.03, 5.73], [3.73, 4.37, 5.73], [5.61, 7.64, 5.78], [9.45, 1.05, 5.78], [7.47, 4.29, 5.71], [-3.77, 6.43, 6.52], [0.14, 0.06, 6.65], [-1.92, 3.26, 6.52], [-0.02, 6.48, 6.57], [-1.85, 9.66, 6.5], [1.85, 3.3, 6.46], [3.74, 6.54, 6.58], [1.89, 9.73, 6.54], [5.59, 3.22, 6.47], [-3.74, 8.52, 7.28], [-0.05, 2.24, 7.27], [-1.89, 5.38, 7.37], [0.01, 8.62, 7.35], [3.72, 2.13, 7.11], [1.86, 5.44, 7.34], [3.81, 8.73, 7.45], [7.49, 2.15, 7.18], [5.6, 5.38, 7.19], [-0.05, 6.44, 8.84], [-1.94, 9.49, 8.76], [1.78, 3.34, 8.74], [3.64, 6.57, 8.84], [7.38, -0.05, 8.83], [5.41, 3.13, 8.74], [7.48, 6.33, 8.81], [-0.08, -0.04, 10.35], [-1.94, 3.21, 8.79], [-1.82, 5.28, 9.81], [-3.89, 8.4, 9.68], [-0.05, 2.17, 9.58], [1.84, 5.48, 9.76], [-0.18, 8.56, 9.84], [3.46, 1.91, 9.28], [5.5, 5.3, 9.39], [3.54, 8.76, 9.84], [7.35, 2.15, 9.38], [-2.03, 7.41, 10.26], [1.38, 0.69, 8.7], [0.09, 4.22, 10.3], [1.75, 7.61, 10.24], [5.54, 1.07, 10.12], [3.67, 4.12, 10.15], [5.38, 7.34, 10.24], [9.18, 1.28, 10.24], [7.4, 4.28, 10.14], [-3.44, 7.59, 12.42], [-1.37, 5.27, 12.29], [-0.38, 8.3, 12.27], [0.78, 3.04, 12.45], [1.74, 5.96, 12.31], [2.7, 8.96, 12.37], [3.01, 0.82, 12.66], [3.89, 3.78, 12.48], [4.84, 6.78, 12.48], [0.03, 0.02, 12.61], [6.05, 1.48, 12.44], [6.95, 4.5, 12.46], [9.09, 2.18, 12.48], [-2.13, 8.82, 13.05], [-0.01, 6.51, 12.94], [0.92, 9.51, 13.0], [2.14, 4.25, 13.06], [3.07, 7.21, 13.03], [9.55, 0.46, 13.15], [4.33, 2.03, 13.12], [5.22, 5.01, 13.07], [6.12, 8.03, 13.14], [1.28, 1.31, 13.15], [7.36, 2.73, 13.06], [-3.06, 5.8, 13.03], [-0.95, 3.51, 13.05], [-3.03, 5.77, 14.93], [-0.9, 3.52, 14.94], [-0.0, 6.51, 14.86], [1.28, 1.3, 15.02], [2.15, 4.27, 14.95], [3.04, 7.24, 14.92], [-2.14, 8.78, 14.95], [4.34, 2.03, 15.0], [5.22, 5.02, 14.97], [6.1, 8.01, 15.0], [0.89, 9.5, 14.92], [7.37, 2.74, 14.96], [9.53, 0.48, 15.0], [-1.72, 7.02, 15.53], [0.41, 4.77, 15.53], [1.3, 7.75, 15.52], [2.6, 2.53, 15.6], [3.48, 5.51, 15.57], [4.35, 8.48, 15.57], [4.79, 0.26, 15.57], [5.65, 3.26, 15.58], [6.53, 6.26, 15.58], [-3.88, 9.29, 15.57], [7.8, 0.99, 15.58], [8.66, 4.01, 15.57], [-0.47, 1.77, 15.58], [8.68, 3.99, 17.46], [-0.46, 1.76, 17.45], [0.42, 4.77, 17.43], [-3.88, 9.29, 17.44], [2.58, 2.54, 17.48], [3.48, 5.52, 17.46], [-1.72, 7.02, 17.43], [4.76, 0.26, 17.46], [5.64, 3.26, 17.46], [6.54, 6.27, 17.47], [1.3, 7.75, 17.42], [7.79, 0.97, 17.46], [4.35, 8.48, 17.44], [-1.31, 5.27, 18.06], [0.82, 3.02, 18.06], [1.73, 6.0, 18.06], [3.02, 0.8, 18.09], [3.92, 3.78, 18.07], [4.82, 6.75, 18.09], [-0.42, 8.26, 18.06], [6.06, 1.5, 18.07], [6.95, 4.5, 18.07], [-3.44, 7.55, 18.05], [2.62, 8.97, 18.05], [9.07, 2.22, 18.09], [0.0, 0.0, 17.98], [2.83, 1.01, 11.07]], "top_of_the_easiest_route_A": [[0.0, 0.0, 22.28], [-1.45, 3.33, 22.35], [-3.43, 6.1, 22.3], [-2.02, 9.36, 22.35], [2.08, 3.74, 22.3], [0.0, 6.51, 22.53], [1.36, 9.69, 22.3], [5.64, 3.26, 22.18], [3.49, 6.84, 22.35], [3.52, 9.18, 0.22], [7.62, 2.18, 0.18], [5.58, 5.51, 0.18], [-4.07, 8.22, 0.22], [0.56, 2.13, 0.22], [-1.73, 5.23, 0.85], [-0.24, 8.65, 0.85], [3.72, 2.08, 0.18], [1.98, 5.65, 0.85], [9.61, 1.35, 1.14], [7.44, 4.28, 1.16], [5.31, 7.64, 1.14], [2.0, 0.78, 1.14], [0.26, 4.25, 1.18], [-2.08, 7.42, 1.18], [5.62, 1.18, 1.16], [3.86, 4.31, 1.16], [1.83, 7.86, 1.18], [9.04, 2.17, 20.0], [0.0, 0.0, 19.83], [0.77, 2.98, 19.95], [-3.44, 7.62, 19.95], [3.0, 0.85, 20.0], [3.9, 3.78, 19.94], [-1.33, 5.28, 19.96], [-0.4, 8.28, 19.96], [6.06, 1.49, 19.94], [6.96, 4.5, 19.94], [1.74, 5.97, 19.96], [2.68, 8.94, 19.95], [4.88, 6.74, 20.0], [-0.99, 3.49, 20.52], [1.18, 1.27, 20.56], [2.13, 4.2, 20.49], [-2.11, 8.88, 20.52], [4.35, 2.07, 20.63], [5.26, 4.96, 20.63], [0.0, 6.51, 20.6], [0.94, 9.51, 20.49], [7.31, 2.73, 20.63], [-3.06, 5.83, 20.49], [3.12, 7.15, 20.52], [9.59, 0.39, 20.56], [6.15, 8.11, 20.56], [-3.86, 8.57, 2.62], [0.15, 2.15, 2.62], [-1.93, 5.47, 2.99], [0.05, 8.71, 2.99], [3.74, 2.15, 2.61], [1.86, 5.37, 2.99], [3.71, 8.83, 2.62], [7.55, 2.18, 2.61], [5.62, 5.46, 2.61], [5.52, 7.62, 3.41], [9.47, 1.19, 3.4], [7.47, 4.35, 3.43], [-1.89, 7.66, 3.45], [1.93, 0.98, 3.4], [-0.05, 4.31, 3.44], [1.92, 7.58, 3.44], [5.66, 1.14, 3.43], [3.78, 4.31, 3.42], [-0.0, 0.01, 4.28], [9.35, 3.27, 4.3], [7.43, 6.55, 4.25], [3.78, 0.04, 4.3], [1.89, 3.18, 4.23], [-0.01, 6.52, 4.3], [7.59, 0.07, 4.23], [5.63, 3.27, 4.22], [3.77, 6.49, 4.3], [-1.9, 7.59, 5.76], [1.86, 1.08, 5.74], [-0.0, 4.35, 5.75], [1.87, 7.61, 5.75], [5.62, 1.08, 5.75], [3.76, 4.38, 5.75], [5.61, 7.63, 5.75], [9.43, 1.1, 5.75], [7.53, 4.34, 5.76], [-3.76, 6.52, 6.54], [0.0, 0.02, 6.63], [-1.84, 3.27, 6.57], [-0.01, 6.52, 6.56], [-1.92, 9.74, 6.56], [1.88, 3.3, 6.51], [3.74, 6.56, 6.58], [1.87, 9.76, 6.49], [5.63, 3.27, 6.49], [-3.8, 8.65, 7.38], [0.04, 2.19, 7.38], [-1.88, 5.43, 7.35], [-0.02, 8.67, 7.32], [3.75, 2.17, 7.19], [1.87, 5.48, 7.34], [3.75, 8.73, 7.38], [7.52, 2.19, 7.2], [5.62, 5.44, 7.22], [-0.01, 6.52, 8.81], [-1.99, 9.67, 8.81], [1.92, 3.44, 8.76], [3.71, 6.63, 8.85], [7.42, -0.02, 8.73], [5.62, 3.26, 8.76], [7.54, 6.43, 8.82], [0.02, 0.03, 8.95], [-1.81, 3.26, 8.82], [-1.81, 5.36, 9.77], [-3.85, 8.49, 9.87], [0.29, 2.23, 9.79], [1.88, 5.6, 9.8], [-0.11, 8.64, 9.74], [3.66, 2.18, 9.4], [5.6, 5.45, 9.44], [3.67, 8.9, 9.83], [7.52, 2.14, 9.4], [-1.92, 7.5, 10.2], [2.04, 0.92, 10.32], [0.1, 4.37, 10.21], [1.84, 7.74, 10.24], [5.47, 1.08, 9.98], [3.76, 4.32, 10.15], [5.44, 7.54, 10.28], [9.57, 1.36, 10.28], [7.45, 4.33, 10.16], [-3.46, 7.62, 12.34], [-1.35, 5.28, 12.28], [-0.38, 8.29, 12.3], [0.79, 2.96, 12.35], [1.75, 5.94, 12.27], [2.67, 8.93, 12.39], [3.01, 0.79, 12.47], [3.91, 3.77, 12.45], [4.83, 6.76, 12.47], [0.0, -0.02, 12.66], [6.12, 1.47, 12.54], [6.96, 4.5, 12.46], [9.13, 2.22, 12.49], [-2.13, 8.8, 13.02], [0.01, 6.5, 12.93], [0.9, 9.47, 13.07], [2.14, 4.2, 13.0], [3.06, 7.19, 13.03], [9.54, 0.45, 13.12], [4.35, 2.02, 13.05], [5.23, 5.0, 13.07], [6.1, 8.02, 13.12], [1.27, 1.25, 13.11], [7.39, 2.76, 13.13], [-3.05, 5.82, 13.0], [-0.9, 3.52, 13.03], [-3.02, 5.78, 14.91], [-0.88, 3.52, 14.92], [0.01, 6.5, 14.85], [1.29, 1.26, 14.99], [2.15, 4.25, 14.91], [3.04, 7.22, 14.92], [-2.14, 8.77, 14.92], [4.34, 2.01, 14.96], [5.22, 5.01, 14.96], [6.1, 8.01, 15.0], [0.88, 9.48, 14.95], [7.39, 2.76, 14.99], [9.53, 0.47, 15.0], [-1.71, 7.02, 15.52], [0.43, 4.76, 15.52], [1.31, 7.73, 15.54], [2.6, 2.51, 15.56], [3.48, 5.49, 15.55], [4.34, 8.48, 15.56], [4.78, 0.25, 15.56], [5.64, 3.26, 15.58], [6.53, 6.25, 15.57], [-3.88, 9.28, 15.56], [7.8, 0.98, 15.58], [8.68, 4.02, 15.56], [-0.46, 1.76, 15.56], [8.69, 4.0, 17.46], [-0.46, 1.76, 17.44], [0.43, 4.76, 17.43], [-3.88, 9.28, 17.44], [2.58, 2.53, 17.46], [3.48, 5.51, 17.45], [-1.71, 7.02, 17.42], [4.76, 0.25, 17.46], [5.64, 3.25, 17.45], [6.55, 6.26, 17.46], [1.31, 7.74, 17.43], [7.8, 0.97, 17.47], [4.35, 8.48, 17.44], [-1.3, 5.27, 18.06], [0.83, 3.01, 18.05], [1.74, 6.0, 18.07], [3.02, 0.8, 18.09], [3.91, 3.77, 18.07], [4.82, 6.75, 18.09], [-0.42, 8.26, 18.06], [6.06, 1.5, 18.07], [6.96, 4.49, 18.07], [-3.43, 7.54, 18.05], [2.62, 8.97, 18.05], [9.08, 2.22, 18.09], [0.0, -0.0, 17.98], [7.27, 1.21, 11.22]]}, "notes_on_the_results": {"doubts": ["For F as an interstitial, at the interface: its lowest form also has Si of the clean cell over 0.7 Å from any site, as when the guest pushes an atom aside or takes its place, or the other material flexes. Its routes don't pass that form, so its barriers assume equilibrium between the forms, and leaving it may take more.", "For F as an interstitial, in the perfect crystal: its lowest form also has Co of the clean cell over 0.7 Å from any site, as when the guest pushes an atom aside or takes its place. Its routes don't pass that form, so its barriers assume equilibrium between the forms, and leaving it may take more."]}, "run_times": ["search for forms and paths on the learned potential PET-MAD, 3 runs (97 to 213 atoms): 3 to 7,985 s each on 16 vCPUs (AMD EPYC).", "r²SCAN relaxations of forms, paths and saddles in the DFT code, 24 runs (213 atoms): 14 to 162 s each on one H100.", "force constants on the learned potential PET-MAD, from which DFT's optimiser starts, 13 runs (213 atoms): 73 to 296 s each on 8 vCPUs (AMD EPYC, Intel Xeon).", "search for forms and paths on the learned potential PET-MAD, 28 runs (97 to 213 atoms): 3 to 6,027 s each on 8 vCPUs (AMD EPYC, Intel Xeon).", "r²SCAN single point, with a search for lower electronic states, in the DFT code, 11 runs (212 to 325 atoms): 44 to 104 s each on one H100.", "PBEsol stresses of the perfect crystal, for its lattice, in the DFT code (3 atoms): 6 s on 16 vCPUs (AMD EPYC).", "PBEsol single point, with a search for lower electronic states, in the DFT code, 4 runs (212 to 213 atoms): 24 to 39 s each on one H100.", "RPBE stresses of the perfect crystal, for its lattice, in the DFT code (3 atoms): 6 s on 16 vCPUs (AMD EPYC).", "RPBE single point, with a search for lower electronic states, in the DFT code, 4 runs (212 to 213 atoms): 23 to 27 s each on one H100.", "r²SCAN relaxations of forms, paths and saddles in the DFT code, 6 runs (97 atoms): 149 to 608 s each on 8 vCPUs (AMD EPYC, AMD EPYC 9755, Intel Xeon).", "r²SCAN single point, with a search for lower electronic states, in the DFT code, 6 runs (96 to 97 atoms): 453 to 739 s each on 8 vCPUs (AMD EPYC, AMD EPYC 9755, Intel Xeon).", "PBEsol single point, with a search for lower electronic states, in the DFT code, 3 runs (96 to 97 atoms): 192 to 308 s each on 8 vCPUs (AMD EPYC).", "RPBE single point, with a search for lower electronic states, in the DFT code, 3 runs (96 to 97 atoms): 239 to 397 s each on 8 vCPUs (AMD EPYC, AMD EPYC 9755).", "r²SCAN relaxation (97 atoms): 46 s on 8 vCPUs (AMD EPYC).", "r²SCAN relaxation (325 atoms): 18 s on one H100."]}